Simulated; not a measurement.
{"formula": "Zr5Ta", "space_group": "Cm", "property": "optical response and colour of a metal", "method": {"name": "r²SCAN", "program": "dft", "known_error": "In our tests on 21 metals, its reflectance near 633 nm missed the measured one by 4 percentage points in the median, but by 19 to 28 in copper, TiN and AuAl₂, and in an earlier test by 38 in VN."}, "notes": ["The spectrum is that of independent particles, without local fields or spin–orbit coupling. The free electrons' damping isn't calculated, but taken as 0.1 eV. The transitions between bands are smeared by 0.1 eV, and their lifetimes, which would smooth peaks and dips, are left out.", "A reflectance is a flat surface's at normal incidence, and the colour is that of its mirror reflection in daylight. They and ε are means over polarisations. The film is free-standing and has that mean ε, and the sunlight is AM1.5G. The sphere is far smaller than the wavelength, and a value for a range is a mean over photon energy.", "The lowest plasmon is taken as the first energy at which ε₁ rises through zero with an ε₂ under 2, or under 5 if that zero is sharp. The strongest peak of energy loss can lie far higher. Over 8 eV ε₁ often grazes zero, so the plasmon can be many eV wide, and another zero could have counted. Its energy hasn't been tested against measurement."], "structure": {"cell": {"a": 11.028, "b": 3.571, "c": 7.053, "beta": 105.32}, "sites": [["Zr", "2a", 0, 0, 0], ["Zr", "2a", 0.0248, 0, 0.5822], ["Zr", "2a", 0.319, 0, 0.6869], ["Zr", "2a", 0.3476, 0, 0.2203], ["Zr", "2a", 0.6495, 0, 0.3333], ["Ta", "2a", 0.6902, 0, 0.9099]], "relaxed_in": "r²SCAN", "starting_structure": "a calculated one from the Alexandria database"}, "values": {"unscreened_plasma_energy_of_free_electrons_eV": 3.63, "least_unscreened_plasma_energy_over_polarisations_eV": 3.23, "polarisation_of_plasmon_and_onset": "in the direction in which the crystal conducts best", "lowest_plasmon_eV": 17.23, "interband_onset_eV": null, "reflectance_percent": {"450 nm": 53, "550 nm": 54, "633 nm": 57, "650 nm": 57}, "permittivity_at_633_nm": {"ε1": -3.3, "ε2": 19}, "interband_ε2": {"0.5 eV": 126, "0.75 eV": 76, "1 eV": 51, "1.25 eV": 36, "1.5 eV": 25, "2 eV": 19, "3 eV": 17, "5 eV": 11}, "plasmonic_quality_−ε1/ε2_at_633_nm": 0.17, "colour_CIELAB": {"L*": 79, "a*": 1, "b*": 1, "C*": 2}, "sunlight_absorbed_by_an_opaque_piece_percent": 36, "daylight_through_a_10_nm_film_percent": 23, "width_of_hyperbolic_range_eV": 0.0, "absorption_of_a_small_sphere_in_water_um2_per_um3": {"400 to 700 nm": 14, "700 to 1350 nm": 4.5}, "mean_interband_ε2_from_800_to_2500_nm": 57}, "ground_state": {"method": "r²SCAN", "program": "dft", "energy_above_hull_meV_per_atom": 109, "magnetic_order": "none"}, "notes_on_the_results": {"notes": ["The free electrons' plasma energy is 3.63 eV (4.2 along b, 3.4 perpendicular to the ab plane and 3.2 along a). The plasmon is given for light polarised in the direction in which the crystal conducts best. That polarisation's ε₁ first rises through zero at 10.39 eV, but with an ε₂ of 2.2 that is too damped to count as a plasmon. With such a loss a zero counts only if its width is under a fifth of its energy, and this one's width is 5.62 eV. The lowest zero that is sharp, or has little loss, is the plasmon at 17.23 eV.", "For light polarised in the direction in which the crystal conducts best, the ε₂ of the transitions between bands is already over 1 at 0.3 eV, the lowest energy that is looked at, so no onset is given. A clear window, in which it stays under 1 just above the plasmon, is looked for only where the plasmon lies under 5 eV.", "At 633 nm, depending on the polarisation, the reflectance runs from 53 to 62%, a contrast of 9 points.", "The absorption of a small sphere of it in water has no strong, clear peak between 0.5 and 5 eV, but rises to 50 μm² per μm³ by 5 eV. The sphere's plasmon needs ε₁ near −3.5 and a small ε₂.", "From 1.96 eV to 2.26 eV, ε₁ is negative for one polarisation and positive for another. But to count as hyperbolic it has to be larger in size than ε₂ in both, and no such range is 0.05 eV wide. Within that stretch it comes nearest at 2.04 eV, where ε is −6.5 + 21i at 26° from a and 0.38 + 20i at 42° from c."]}, "run_times": {"this_property": ["r²SCAN single point with independent-particle optics (6 atoms, 480 k-points, 240-point k-mesh for the optics, 107 bands, k·p interpolation between the k-points): 74 s on 4 vCPUs (AMD EPYC)."]}}